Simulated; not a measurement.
{"formula": "Rb4Ni3F10", "space_group": "I4/mmm", "property": "effective masses", "method": {"name": "r²SCAN+U without spin–orbit coupling or phonons, as the bare bands' conductivity masses, averaged over each edge's carriers at 300 K", "program": "The DFT code and BoltzTraP2 26.3.1"}, "notes": ["A carrier's mass is the harmonic mean over directions.", "The distance to the next band is the least at one k-point, among the states within 0.1 eV of the edge.", "The moments are held in their order, which a real crystal may have lost at 300 K. Another order, even of nearly the same energy, can halve or double a heavy mass.", "Values are capped at 50 mₑ. A heavier mass is only rough, and the interpolation's noise can make it far too light.", "These masses can depend strongly on the U, and with the same U two codes differed by a quarter in one of our tests. Real carriers in such a crystal may hop as small polarons, which are left out.", "The remaining notes are on the crystal's structure and ground state.", "In our tests on five chlorides and bromides, the gap in r²SCAN with a U was up to 1.5 eV too narrow. We have tested no fluoride, whose gap may be several eV too narrow.", "r²SCAN+U can choose the wrong magnetic order, or give one to a crystal that really has none."], "caution": "Some of these results are doubtful; see the notes after them.", "structure": {"cell": {"a": 4.084, "c": 30.013}, "sites": [["Rb", "4e", 0, 0, 0.2974], ["Rb", "4e", 0, 0, 0.4322], ["Ni", "2a", 0, 0, 0], ["Ni", "4e", 0, 0, 0.136], ["F", "4c", 0, 0.5, 0], ["F", "4e", 0, 0, 0.0679], ["F", "4e", 0, 0, 0.2026], ["F", "8g", 0, 0.5, 0.136]], "relaxed_in": "r²SCAN+U (U = 2.4 eV on Ni)", "starting_structure": "a calculated one from the Alexandria database"}, "values": {"electron_mass_mₑ": 4.3, "electron_masses_by_direction_mₑ": {"in the ab plane": 2.8, "along c": "over 50"}, "electron_density_of_states_mass_mₑ": 4.5, "effective_density_of_conduction_states_at_300_K_per_cm3": 2.4e+20, "distance_to_the_next_conduction_band_of_its_spin_eV": 0.03, "hole_mass_mₑ": 29, "hole_masses_by_direction_mₑ": {"in the ab plane": 19, "along c": "over 50"}, "hole_density_of_states_mass_mₑ": 19, "effective_density_of_valence_states_at_300_K_per_cm3": 2.1e+21, "distance_to_the_next_valence_band_of_its_spin_eV": 0.0}, "ground_state": {"method": "r²SCAN+U", "program": "dft", "energy_above_hull_meV_per_atom": 0, "magnetic_order": "antiferromagnetic"}, "notes_on_the_results": {"notes": ["Electrons: 2.84 mₑ in the ab plane and 7400 along c, with a harmonic mean of 4.26. Their density-of-states mass, with all bands and valleys, is 4.49 mₑ. At the edge's own wavevector, the next band of its spin lies 0.05 eV higher. Among the states within 0.1 eV of the edge, that vertical distance falls to about 0.03 eV.", "Holes: 19.3 mₑ in the ab plane and 1300 along c, with a harmonic mean of 28.8. Their density-of-states mass, with all bands and valleys, is 19.4 mₑ. Two bands of one spin meet at the edge, to within 5 meV.", "The magnetic cell is twice as large as the crystal's primitive cell. That folds the bands, so the next band can be the same one, brought from another wavevector."], "on_the_method": {"known_error": "We have no test on magnets or on bands as narrow as its electrons' and holes', whose masses depend strongly on the functional and the U, and whose real carriers often hop as small polarons."}}, "run_times": {"this_property": ["r²SCAN+U single point with band energies, 6 runs (34 atoms, 80 k-points, spin-polarised): from 22 s (bands at 27 k-points) to 1.7 min (bands at 160 k-points) on 16 vCPUs (AMD EPYC), summing to 7.8 min.", "BoltzTraP2, band interpolation and Boltzmann transport (34 atoms, 40 bands, 150 irreducible k-points): 11 s on 4 vCPUs (Intel Xeon).", "Together these used 2.1 vCPU-hours."]}}